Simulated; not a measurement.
{"formula": "Li", "space_group": "Im-3m", "property": "the thermal expansion, the Grüneisen parameter, and the volume and bulk modulus when warm", "method": {"name": "quasi-harmonic phonons, starting from the crystal as relaxed in r²SCAN", "program": "The DFT code; the learned potential PET-OMAD; the learned potential PET-MAD; the learned potential PET-OMat", "settings": {"functional": "r2SCAN", "axes": false}, "run_in": "r²SCAN", "by_quantity": ["bulk modulus: r²SCAN, Reuss's bound at 300 K", "Grüneisen parameter, linear thermal expansion: r²SCAN, quasi-harmonic to first order, at 300 K", "heat capacity: r²SCAN, quasi-harmonic to first order, at constant pressure, with the electrons' part, if any, at 300 K"], "in_general": "Phonons at a few wavevectors are calculated with the crystal pulled and pushed, after relaxing it in the chosen functional. Grüneisen's relation gives the expansion, at the volume of 0 K. Further anharmonicity and magnetic disorder are left out. For 50 simple crystals at 300 K, PBEsol and r²SCAN were typically 5–10% off measurement, and one time in ten a quarter off (Adachi, 2009; Corruccini and Gniewek, 1961; others). The DFT code gives the forces and stresses. Our own scripts take the compliance and the phonons by finite differences, and sum over the modes. Learned potentials, on structures that they relaxed, usually guide the choice of wavevectors and swelling.", "caveats": ["Learned potentials only chose its wavevectors and screened its stability.", "Here the full approximation takes each frequency as a straight line in the strain. In our test on seven cubic crystals, a fifth to a third of its rise over the first-order value came from that simplification.", "This first-order formula was chosen here over the full quasi-harmonic one because it matched measured expansions better, and this crystal may have been among those compared."]}, "caution": "Some of these results are doubtful; see the notes after them.", "structure": {"cell": {"a": 3.477}, "sites": [["Li", "2a", 0, 0, 0]], "relaxed_in": "r²SCAN", "starting_structure": "a measured one from the Crystallography Open Database"}, "values": {"mean_linear_thermal_expansion_at_300_K_by_r²SCAN_in_10⁻⁶/K": 38.3, "mean_linear_thermal_expansion_from_300_to_1000_K_by_r²SCAN_in_10⁻⁶/K": null, "mean_Grüneisen_parameter_at_300_K_by_r²SCAN": 0.79, "thermal_pressure_coefficient_at_300_K_by_r²SCAN_in_MPa/K": 1.41, "Reuss_bulk_modulus_at_300_K_by_r²SCAN_in_GPa": "11.6 (and 13.0 at 0 K without vibrations)", "heat_capacity_at_constant_pressure_at_300_K_by_r²SCAN_in_J/(K·mol_of_atoms)": 23.6, "volume_at_300_K_with_vibrations_by_r²SCAN_in_Å³_per_atom": "21.93 (and 21.02 without them)", "mean_linear_thermal_expansion_at_300_K_in_the_full_quasi-harmonic_approximation_by_r²SCAN_in_10⁻⁶/K": 42.8, "share_of_the_positive_part_of_the_expansion_at_300_K_that_modes_with_a_negative_Grüneisen_parameter_cancel_by_r²SCAN_in_%": 4}, "notes_on_the_results": {"notes": ["Thermal expansion, quasi-harmonic to first order, in the DFT code with r²SCAN. The phonons are frozen waves at 12 special wavevectors, in supercells of up to 6 atoms, with the crystal pulled and pushed by up to 0.8%. The wavevectors were chosen by the learned potentials PET-OMAD and PET-MAD, which give 41.9 and 35.4 × 10⁻⁶/K for the mean coefficient, on structures that the potentials relaxed and DFT didn't. In our tests such a set typically missed a denser one's mean coefficient by 1%, and one time in ten by 4%.", "At 300 K the mean linear coefficient is 38.3 × 10⁻⁶/K. The mean coefficient is 18.1 at 100 K, 33.5 at 200 K, 40.2 at 400 K and 41.2 at 500 K. By 700 K its mean length has changed by over 1.7%, beyond which this first-order theory isn't trusted. At face value, and if the crystal stays solid, it gives 42.2 at 700 K, 42.8 at 1000 K, 43.2 at 1300 K and an average of 41.6 from 300 to 1000 K, which isn't counted as a result. The modes and the stiffness are kept as at 0 K, so a real crystal's coefficient usually rises further when hot.", "At 300 K the coefficient is the mean Grüneisen parameter, 0.79, times the heat capacity, 1.78 J/(K cm³), over three times the bulk modulus, 12.3 GPa by Reuss's bound, all at the volume that zero-point motion gives at 0 K. The first two multiply to the thermal pressure coefficient, by which the pressure rises at fixed volume: 1.41 MPa/K. The full quasi-harmonic approximation, which lets the crystal soften as it swells, gives 42.8 × 10⁻⁶/K, which is no surer. Here the full approximation takes each frequency as a straight line in the strain. In our test on seven cubic crystals, a fifth to a third of its rise over the first-order value came from that simplification.", "The lowest third of the modes, at 126 cm⁻¹ on average, have a Grüneisen parameter of 0.55, and add 9.4 × 10⁻⁶/K to the mean coefficient. For the middle third (219 cm⁻¹) those are 0.81 and 12.9, and for the highest (296 cm⁻¹) 1.07 and 15.8. In our test, a finer set of wavevectors typically moved such a parameter by under 0.1, but by up to 0.4, and a frequency by up to 6%. The electrons add 0.2 × 10⁻⁶/K to the mean coefficient. Modes with a negative Grüneisen parameter cancel 4% of what the rest adds.", "Zero-point motion changes the static crystal's volume by +2.18%, and warming to 300 K by a further +2.10%, which makes 21.93 Å³ per atom. That takes the bulk modulus from the static crystal's 13.0 GPa to 11.6. The heat capacity at 300 K is 23.0 J/(K·mol of atoms) at constant volume, and 23.6 at constant pressure. Of each, 0.3 is the electrons'.", "The calculated modes' frequencies follow, in cm⁻¹ at the volume of 0 K, with each one's Grüneisen parameter under an even pressure in brackets. At q = (1/6, 1/6, 0), which stands for 5.6% of the zone: 22 (−1.38), 93 (0.25), 151 (1.00). At N, which stands for 2.8% of the zone: 57 (−0.23), 189 (0.27), 317 (1.25). At q = (1/3, 1/6, 1/6), which stands for 11.1% of the zone: 89 (0.45), 174 (0.75), 239 (1.06). At q = (1/2, 1/3, 1/6), which stands for 22.2% of the zone: 118 (0.58), 232 (0.82), 303 (1.19). At q = (1/3, 0, 0), which stands for 5.6% of the zone: 2 × 144 (0.42), 145 (1.38). At q = (1/2, 1/6, 0), which stands for 11.1% of the zone: 154 (0.95), 216 (0.57), 273 (1.09). At q = (2/3, 1/3, 0), which stands for 11.1% of the zone: 157 (0.96), 244 (0.62), 313 (1.19). At q = (2/3, 1/6, 1/6), which stands for 11.1% of the zone: 177 (0.69), 276 (0.90), 299 (1.07). At q = (1/3, 1/3, 1/3), which stands for 7.4% of the zone: 2 × 201 (0.97), 285 (1.14). At q = (1/2, 1/2, 1/3), which stands for 5.6% of the zone: 210 (1.05), 251 (1.03), 292 (1.20). At q = (5/6, 1/6, 0), which stands for 5.6% of the zone: 267 (0.83), 303 (0.79), 312 (0.93). At H, which stands for 0.9% of the zone: 3 × 326 (0.84). Here q is in the reciprocal axes of the conventional cell.", "In DFT the crystal is stable at the wavevectors that were calculated, near the volume that zero-point motion gives it, and hasn't been tested elsewhere. The electrons are smeared by 0.25 eV, which can hide an instability that comes from states near the Fermi level. The crystal is stable throughout the zone in the learned potentials PET-OMAD, PET-MAD and PET-OMat, on structures that the potentials relaxed and DFT didn't. Left out are defects, melting and other changes of phase, and any anharmonicity beyond the modes' shift with strain. In our test the first-order coefficient in plain r²SCAN was 14 to 32% too low for Li, Na, K, Mg and Al."], "on_the_method": {"caveats": ["The crystal is stable throughout the zone in the learned potentials PET-OMAD, PET-MAD and PET-OMat, on structures that the potentials relaxed and DFT didn't. Left out are defects, melting and other changes of phase, and any anharmonicity beyond the modes' shift with strain. In our test the first-order coefficient in plain r²SCAN was 14 to 32% too low for Li, Na, K, Mg and Al.", "The wavevectors were chosen by the learned potentials PET-OMAD and PET-MAD, which give 41.9 and 35.4 × 10⁻⁶/K for the mean coefficient, on structures that the potentials relaxed and DFT didn't. In our tests such a set typically missed a denser one's mean coefficient by 1%, and one time in ten by 4%.", "For the middle third (219 cm⁻¹) those are 0.81 and 12.9, and for the highest (296 cm⁻¹) 1.07 and 15.8. In our test, a finer set of wavevectors typically moved such a parameter by under 0.1, but by up to 0.4, and a frequency by up to 6%."]}}, "run_times": {"this_calculation": ["The learned potential PET-OMAD, relaxation, and quasi-harmonic phonons in supercells (1-atom unit cell): 19 s on 4 vCPUs (AMD EPYC).", "The learned potential PET-MAD, relaxation, and quasi-harmonic phonons in supercells (1-atom unit cell): 23 s on 4 vCPUs (AMD EPYC).", "The learned potential PET-OMat, relaxation, and quasi-harmonic phonons in supercells (1-atom unit cell): 17 s on 4 vCPUs (AMD EPYC).", "r²SCAN single point, 32 runs: from 1 s (1 atom, 22×22×22 k-mesh) to 9 s (6 atoms, 264 k-points) on 4 vCPUs (AMD EPYC), summing to 2.9 min.", "Together these used 15 vCPU-minutes."]}}